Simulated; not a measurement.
{"formula": "Ag2AlGeSe4", "space_group": "I-4", "property": "Bader charges", "method": {"name": "r²SCAN+rVV10, with Bader's analysis of the density", "program": "our DFT code", "known_error": "In our tests on over 100 crystals, our DFT code's and VASP's mean charges of an element differed by 0.01 e in the median, and by about 0.3 e at most, in perchlorates, where our DFT code's match a calculation with all the electrons."}, "notes": ["A Bader charge is not an oxidation state: in a salt it's usually smaller, and in an alloy it also counts how the atoms share the space.", "Our own script averages the atoms' charges, and gives any maximum of the density on a bond between two like atoms of a non-metal or metalloid to those atoms.", "Electrons between the atoms, as in an electride, count as an atom's unless the density has a maximum there."], "caution": "The crystal's structure or ground state is in some doubt; see the notes after the results.", "values": {"mean_charges_e": {"Ag": 0.34, "Al": 2.21, "Ge": 0.83, "Se": -0.93}, "mean_basin_volumes_Å3": {"Ag": 23.4, "Al": 6.5, "Ge": 19.7, "Se": 32.6}}, "structure": {"cell": {"a": 6.023, "c": 11.226}, "sites": [["Ag", "2a", 0, 0, 0], ["Ag", "2c", 0, 0.5, 0.25], ["Al", "2b", 0, 0, 0.5], ["Ge", "2d", 0, 0.5, 0.75], ["Se", "8g", 0.2267, 0.2382, 0.6203]], "relaxed_in": "r²SCAN+rVV10", "starting_structure": "a calculated one from the Alexandria database"}, "ground_state": {"method": "r²SCAN+rVV10", "program": "our DFT code", "energy_above_hull_meV_per_atom": 100, "magnetic_order": "ferromagnetic", "kind_of_order_is_decided_in_this_method": false}, "notes_on_the_results": {"notes": ["The remaining notes are on the crystal's structure and ground state.", "The magnetic order is undecided, since no order with opposed spins was tried. DFT often gives a metal weak moments that the real one lacks, so this one's may not be real."]}, "run_times": {"this_property": ["Our DFT code, r²SCAN+rVV10 single point with Bader charges (8 atoms, 432 k-points, spin-polarised): 65 s on 16 vCPUs (Intel Xeon)."]}}